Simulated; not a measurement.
{"formula": "Hf5PdSb3", "space_group": "P6_3/mcm", "property": "Mössbauer parameters", "of": {"nucleus": "121Sb"}, "method": {"name": "r²SCAN", "program": "dft", "known_error": "In our tests its isomer shifts missed 16 measured ones by 0.5 mm/s on average, and its quadrupole couplings missed 83 measured ones of various elements, three of them Sb's, by 10% in the median."}, "notes": ["The parameters are for atoms at rest. Velocities are for the γ ray of 37.13 keV. The coupling is eQVzz, for the ground level's tabulated quadrupole moment Q of −543 mb (Stone, IAEA, INDC(NDS)-0833, 2021).", "The isomer shift is against InSb, from the density at the nucleus by a straight line that is fitted to the measured shifts of 16 sites. In our tests that line put InSb itself at +0.47 mm/s, and not at zero. How well it ranks similar crystals hasn't been tested.", "Spin–orbit coupling is left out, which can move the gradients at and beside Hf and Sb. In our tests it moved some heavy elements' by next to nothing, and Bi's in Bi₂Se₃ by over half."], "caution": "Some of these results are doubtful; see the notes after them.", "structure": {"cell": {"a": 8.621, "c": 5.737}, "sites": [["Hf", "4d", "1/3", "2/3", 0], ["Hf", "6g", 0.2724, 0, 0.25], ["Pd", "2b", 0, 0, 0], ["Sb", "6g", 0.6164, 0, 0.25]], "relaxed_in": "r²SCAN", "starting_structure": "a guess, made by putting other elements into another crystal's structure, and relaxing or resizing it with learned potentials"}, "values": {"sites": {"Sb": {"isomer_shift_mm_per_s": 2.1, "quadrupole_coupling_mm_per_s": 0.78, "Vzz_1e21_V_per_m2": -1.79, "asymmetry": 0.46, "Vzz_axis": "at right angles to c (towards a neighbouring Hf)"}}}, "ground_state": {"method": "r²SCAN", "program": "dft", "energy_above_hull_meV_per_atom": 10, "magnetic_order": "none"}, "notes_on_the_results": {"notes": ["At Sb, a coarser mesh of k-points changes the quadrupole coupling by 0.05 mm/s.", "By Löwdin's projections, Sb's valence shell holds 1.44 s and 3.62 p electrons, of which the p orbital along the axis of Vzz holds 1.22 electrons, and the two across it 1.20 each on average. These counts move charge from anions to cations, so they compare only between sites with like neighbours, and to about 0.03 electron. In our tests an imbalance of under 0.2 electron followed the gradient poorly. In a few test crystals an s electron was worth about −19 mm/s of shift, and a p electron +1."]}, "run_times": {"this_property": ["r²SCAN single point with electric field gradients, 2 runs (18 atoms): 11 s (324 k-points) and 48 s (704 k-points) on 16 vCPUs.", "r²SCAN single point (18 atoms, 324 k-points): 25 s on 16 vCPUs (AMD EPYC).", "Together these used 22 vCPU-minutes."]}}